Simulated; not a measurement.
{"step": "MoO2Cl2* → MoO2Cl* + Cl*", "covered_by": "O*, 16 in the cell, or 11.8 a nm²", "face": "Mo₃Si(110)", "about": "Part of a network of reactions for the thermal atomic layer deposition of Mo3Si on itself. The slab was cut from the crystal at rev-vdW-DF2's lattice (a = 4.891 Å), and is 6.7 Å thick, with its lowest 44% of atoms held and Si outermost. In rev-vdW-DF2 it had the lowest surface energy of 15 endings of 5 low-index faces that aren't polar, each in its smallest cell, at chemical potentials midway between those of the film's equilibria with its two neighbouring solids. In rev-vdW-DF2's tests of this slab with Cl, CO and an adatom, a finer k-mesh than the energies' moved an energy of adsorption by up to 0.008 eV (0.5%), a wider cell (where the site was the same) by 0.005 eV (0.3%), and more held layers by 0.05 eV (3.1%), where the percentages are of those energies' mean size.", "method": "Plane-wave PAW DFT in our DFT code. rev-vdW-DF2 made the structures and vibrations, from starts that learned potentials proposed, and r²SCAN+rVV10, optB88-vdW and RPBE are single points on those structures. optB88-vdW is close kin to rev-vdW-DF2, so their agreement shows little. RPBE has no dispersion, so it binds large fragments too weakly, to the slab and to each other. A star marks what is adsorbed. Energies are electronic, with no zero-point energy unless they say so. PET-MAD ran with D3 dispersion. The slab is Mo48Si24, with its lowest 32 atoms held, in a cell of 1.35 nm² by 22.5 Å, with a dipole correction. Its k-mesh is 2×2 shifted for structures and 3×3 shifted for energies, which are extrapolated from a Gaussian smearing of 0.2 eV. Each energy had a search for lower electronic states. rev-vdW-DF2's also tested for a magnet, and the other methods have spin only where it found one. In a bond or a structure the slab's atoms are marked (s) and the layer's (l), and z is from the slab's highest atom under the layer alone. Atoms count as bonded within 1.22 times the sum of their covalent radii plus 0.1 Å, and hollows of different stacking aren't told apart. Wavenumbers are with the slab held still, so by the reduced mass the stretch of a bond to one of its atoms is too low, by up to about half where that atom is much the lighter. The layer is held still too, so the stretch of a heavy atom's bond to one of its light atoms can be several times too low. The layer's copies are spectators, and whatever the equation names is added to them. Every structure has that same count, which stay whole on the slab but are arranged anew, and its energy is taken against the layer alone, as its own search arranged it, which needn't be the lowest way. What is added can squeeze the spectators into the rest of a small cell, which can cost more than on a wide face at this coverage. Only a metal atom that is added, bare or in a complex, may bond to spectators, and not if one of its ligands is their like. Any other bond to one counts as another species, and so as another step. Whether such a layer would form, or last at a process's temperature, isn't tested here. Each reactant and product is at its lowest found, in a cell of its own with the whole layer. But MoO2Cl2* was sought by landing the free molecule, so a lower form may lie behind a barrier. A path may pass through such a form, and the values still count from the given one.", "the_layer_alone_in_rev-vdW-DF2": {"copies_by_their_bonds": {"O to 2 Mo and 1 Si": 14, "O to 2 Si": 2}, "it_rebuilds_the_face": "It moves atoms of the slab by up to about 1.1 Å."}, "search": "The learned potential PET-MAD began 18 scans and 40 guesses with the bonds half made, tried tops in 96 further arrangements of the spectators, and refined the lowest. DFT tried 2 of its lowest paths, and a lower one may exist. Moves between sites, of the spectators too, are taken to be faster than the step.", "known_errors": ["Against 15 barriers of small molecules on Ru, Rh, Ir and NiAl, derived from measurements (three are those of functionals that match molecular beams, one of them RPBE), the mean absolute error was 0.41 eV (46% of the mean size) in rev-vdW-DF2, 0.50 (55%) in r²SCAN+rVV10, 0.35 (39%) in optB88-vdW and 0.16 (18%) in RPBE. On average rev-vdW-DF2 put the 7 from the gas 0.56 eV (77%) too low, the 5 splittings on the surface 0.29 eV (31%) too low and the 3 recombinations 0.28 eV (22%) too high. In rev-vdW-DF2, 29 differences between them of over 0.2 eV (0.87 on average) were 58% off, and 86% had the right sign. So rev-vdW-DF2 missed our pass mark (0.2 eV and 25%, with differences under 50% off and 85% right in sign). RPBE met it. Trends between faces are barely tested. No measured case had a halogen, a precursor or a large ligand, or was on Mo or a silicide.", "In all 26 whole reactions that were checked against tabulated enthalpies (of metal halides, carbonyls and RuO₄), all four methods put the way from the gaseous precursor to the film too far uphill, by a mean 1.6 to 1.9 eV a molecule (47% to 57% of the mean size). Their spread doesn't show this error, and how it's shared among the steps is unknown.", "That check is of clean faces. Among spectators only two values were checked, water's binding among O on Ru and CO's barrier to burning among O on Rh (with 0.44 of a layer, against the measured 0.5), and the mean absolute error was 0.18 eV (20% of the mean size) in rev-vdW-DF2, 0.33 (37%) in r²SCAN+rVV10, 0.18 (21%) in optB88-vdW and 0.27 (30%) in RPBE. These are too few for a pass.", "A lower arrangement may exist. A fragment that is no step's reactant has seldom had such a start.", "Of 161 random states and tops on covered faces, a search twice as long from another seed found one lower by over 0.1 eV for 29 (18%), by 1.12 eV at most, and only a higher one for 25. It found one for 1 of the 2 that had none.", "In 14 random cases with no spin in the narrower cells, VASP's r²SCAN+rVV10 gave the saddles' heights over their two ends within 0.008 eV of this program's on average (1.0% of their mean size), and 0.04 eV at worst."], "outcome": "The top is a saddle that was converged on DFT's forces, with a negative curvature along its mode. DFT relaxations from its two sides gave the structures before and after it. Those could stop at 0.05 eV/Å, so either may be a shelf and no true minimum.", "top_above_the_reactants_eV": {"covered": {"rev-vdW-DF2": 0.48, "r²SCAN+rVV10": 0.39, "optB88-vdW": 0.51, "RPBE": 0.74, "range": "0.35 eV, 66% of their mean size (0.12 eV without RPBE)"}, "clean": {"rev-vdW-DF2": 0.3, "r²SCAN+rVV10": 0.3, "optB88-vdW": 0.32, "RPBE": -0.01}}, "top_above_the_free_molecule_eV": {"covered": {"r²SCAN+rVV10": -1.36, "optB88-vdW": -0.86, "RPBE": 1.35, "signs": "differ, but only by RPBE's"}, "clean": {"rev-vdW-DF2": -2.67, "r²SCAN+rVV10": -2.89, "optB88-vdW": -2.64, "RPBE": -0.98}}, "top_above_the_products_eV": {"covered": {"rev-vdW-DF2": 1.9, "r²SCAN+rVV10": 2.06, "optB88-vdW": 2.0, "RPBE": 2.06, "range": "0.16 eV, 8% of their mean size (0.16 eV without RPBE)"}, "clean": {"rev-vdW-DF2": 0.43, "r²SCAN+rVV10": 0.45, "optB88-vdW": 0.44, "RPBE": 0.58}}, "reaction_energy_eV": {"covered": {"rev-vdW-DF2": -1.42, "r²SCAN+rVV10": -1.68, "optB88-vdW": -1.49, "RPBE": -1.32, "range": "0.36 eV, 24% of their mean size (0.26 eV without RPBE)", "signs": "agree"}, "clean": {"rev-vdW-DF2": -0.13, "r²SCAN+rVV10": -0.15, "optB88-vdW": -0.12, "RPBE": -0.59}}, "rise_of_the_top_from_the_clean_face_eV": {"r²SCAN+rVV10": 1.53, "optB88-vdW": 1.77, "RPBE": 2.33, "signs": "agree"}, "rates": {"about": "By transition-state theory, at kT/h over the highest in free energy of the top and the two sides, with no tunnelling, diffusion or count of equivalent paths. Where two fragments meet, a constant is per site, and is to be multiplied by both coverages. The adsorbate's atoms vibrate harmonically on a rigid slab, with imaginary modes and those under 50 cm⁻¹ raised to that, which understates the entropy of what is loosely bound. They leave out the layer's own vibrations and the entropy of its arrangements.", "°C": [200, 300, 400], "forward": {"rev-vdW-DF2_zero_point_change_to_the_top_eV": 0.0, "rev-vdW-DF2_prefactor_over_the_top_at_300_°C_per_s": "1.6e+12", "log10_rate_constant_per_s": {"rev-vdW-DF2": [7.1, 8.0, 8.6], "r²SCAN+rVV10": [8.1, 8.8, 9.3], "optB88-vdW": [6.7, 7.7, 8.3], "RPBE": [4.3, 5.7, 6.6], "range": [3.8, 3.1, 2.7], "range_without_RPBE": [1.4, 1.1, 1.0]}}, "backward": {"rev-vdW-DF2_zero_point_change_to_the_top_eV": -0.01, "rev-vdW-DF2_prefactor_over_the_top_at_300_°C_per_s": "2.5e+12", "log10_rate_constant_per_s": {"rev-vdW-DF2": [-7.8, -4.3, -1.8], "r²SCAN+rVV10": [-9.5, -5.7, -3.0], "optB88-vdW": [-8.9, -5.2, -2.5], "RPBE": [-9.5, -5.7, -3.0], "range": [1.7, 1.4, 1.2], "range_without_RPBE": [1.7, 1.4, 1.2]}}, "from_the_gas": {"about": "Of an ideal gas that is trapped at every collision, and then either leaves or takes this step, on 15 sites a nm². It assumes a free way to where the path begins, which may be a ready hole in the layer, so the real chance may be orders of magnitude lower.", "collisions_per_site_and_s_at_10_Pa": [5700.0, 5200.0, 4800.0], "log10_chance_per_collision_if_the_way_in_is_free": {"rev-vdW-DF2": [-0.1, -0.5, -1.2], "r²SCAN+rVV10": [0.0, 0.0, 0.0], "optB88-vdW": [0.0, -0.1, -0.5], "RPBE": [-21.6, -18.9, -16.9], "range": [21.6, 18.9, 16.9], "range_without_RPBE": [0.1, 0.5, 1.2]}}}, "in_rev-vdW-DF2": {"apart": {"MoO2Cl2*": "Mo to 1 Mo and 2 Si; Cl to 1 Si; O to 1 Mo and 1 Si", "MoO2Cl*": "Mo to 3 Mo and 3 Si; O to 1 Mo and 1 Si; O to 1 Si", "Cl*": "Cl to 1 Si"}, "along_the_path": {"before": {"eV_against_the_top_on_the_structures_mesh": -0.24, "parting_Mo1–Cl3_Å": 2.53, "bonded": "Mo to 3 Mo and 3 Si; Cl to 1 Si; O to 1 Mo and 1 Si; O to 1 Si"}, "top": {"eV_against_the_top_on_the_structures_mesh": 0.0, "parting_Mo1–Cl3_Å": 3.31, "bonded": "Mo to 3 Mo and 3 Si; Cl to 1 Si; O to 1 Mo and 1 Si; O to 1 Si"}, "after": {"eV_against_the_top_on_the_structures_mesh": -0.31, "parting_Mo1–Cl3_Å": 4.16, "bonded": "Mo to 3 Mo and 2 Si; Cl to 1 Si; O to 1 Mo and 1 Si; O to 1 Si"}}, "at_the_top": {"bonds_to_the_slab_Å": {"Mo1–Si(s)": [2.39, 2.84, 3.0], "Mo1–Mo(s)": [3.09, 3.17, 3.2], "Cl3–Si(s)": [2.1], "O4–Si(s)": [1.71], "O4–Mo(s)": [2.13], "O5–Si(s)": [1.68]}, "own_bonds_Å": {"Mo1–Cl2": 2.27, "Mo1–O4": 1.98, "Mo1–O5": 1.85}, "bader_charge_e": -2.29, "bader_charges_e": {"Mo1": 1.33, "Cl2": -0.4, "Cl3": -0.67, "O4": -1.34, "O5": -1.21}, "work_function_eV": {"the_layer_alone": 5.89, "with_it": 6.01}, "wavenumbers_cm-1": "37i 78 99 112 137 152 194 246 319 376 392 490 585 618 725", "to_the_nearest_spectators_Å": ["O5–O(l) 2.53", "O5–O(l) 2.55", "Cl3–O(l) 2.75"], "structure_Å": "Mo1 0.00 0.00 0.86; Cl2 -1.11 -0.98 2.57; Cl3 -2.32 2.13 1.88; O4 0.13 1.94 0.49; O5 1.71 -0.38 1.45; Mo(s) 0.87 -0.96 -2.03; Mo(s) -1.11 0.41 -2.11; Mo(s) 1.48 1.81 -1.16; Si(s) -1.42 2.50 0.02; Si(s) 2.49 -1.20 0.21; Si(s) -1.06 -1.72 -0.42; O(l) 3.87 -0.25 0.15; O(l) 2.66 -2.70 0.95; O(l) -3.65 0.93 -0.20"}}, "notes": ["In RPBE the reactant lies above the free molecule at this structure, so barriers and rates from that state mean little there."], "doubts": ["The barrier to getting through the layer from the gas has no estimate here, and may be what limits this step.", "Some of these results are doubtful; see the notes after them."], "notes_on_the_results": {"doubts": ["MoO2Cl2*, with the layer, moves an atom of the slab by about 1.28 Å, so it doesn't simply lie on the face as that was cut.", "On PET-MAD 14 of 112 starts of MoO2Cl2* broke up, so it may split where it reaches the slab, as most of those starts put it in a ready hole in the layer. Its state is only the lowest that stayed whole.", "On PET-MAD 12 of 112 starts of MoO2Cl2* on the clean face broke up, so it may split as it lands. Its state is only the lowest that stayed whole.", "MoO2Cl*, with the layer, moves an atom of the slab by about 1.07 Å, so it doesn't simply lie on the face as that was cut.", "Cl*, with the layer, moves an atom of the slab by about 1.52 Å, so it doesn't simply lie on the face as that was cut.", "The top, with the layer, moves an atom of the slab by about 1.32 Å, so it doesn't simply lie on the face as that was cut."]}, "run_times": ["a search for a fragment's layers with the learned potential PET-MAD (104 atoms): 3,660 s on 16 vCPUs (AMD EPYC).", "anneals by molecular dynamics, and relaxations with a learned potential, and not DFT (88 atoms): 90 s on one shared H100.", "relaxations with a learned potential, and not DFT (88 atoms): 2 s on one shared H100.", "rev-vdW-DF2 relaxation of a slab in our DFT code, 5 runs (88 atoms): 62 to 227 s each on 16 vCPUs (AMD EPYC, Intel Xeon).", "rev-vdW-DF2 single point on a slab in our DFT code, with a search for lower electronic states, 3 runs (88 to 93 atoms): 33 to 503 s each on 16 vCPUs (AMD EPYC).", "a search for a fragment's poses with the learned potential PET-MAD (77 atoms): 791 s on 16 vCPUs (AMD EPYC).", "a search for a step's saddles with the learned potential PET-MAD, 2 runs (77 to 93 atoms): 456 to 3,709 s each on 16 vCPUs (AMD EPYC, Intel Xeon).", "a search for a fragment's poses among spectators with the learned potential PET-MAD (93 atoms): 1,822 s on 16 vCPUs (Intel Xeon).", "rev-vdW-DF2 search for a saddle and its ends in our DFT code, with the learned potential PET-MAD choosing the steps (93 atoms): 570 s on 16 vCPUs (AMD EPYC).", "r²SCAN+rVV10 single point on a slab in our DFT code, with a search for lower electronic states, 2 runs (88 to 93 atoms): 220 to 232 s each on 16 vCPUs (AMD EPYC).", "optB88-vdW single point on a slab in our DFT code, with a search for lower electronic states, 2 runs (88 to 93 atoms): 63 to 78 s each on 16 vCPUs (AMD EPYC, Intel Xeon).", "RPBE single point on a slab in our DFT code, with a search for lower electronic states, 2 runs (88 to 93 atoms): 64 to 128 s each on 16 vCPUs (AMD EPYC, Intel Xeon).", "rev-vdW-DF2 force constants of an adsorbate by finite differences in our DFT code (93 atoms): 388 s on 16 vCPUs (AMD EPYC)."]}